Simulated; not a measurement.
{"formula": "Fe2TiSi", "space_group": "Fm-3m", "property": "point defect", "of": {"defect": "Ga on Si's site"}, "method": {"name": "HSE06 supercell at one k-point, with the atoms held where r²SCAN left them after a search in PBEsol, and corrected for its size", "program": "VASP 6.6.1, with our DFT code for the band gap and the permittivities, and pydefect 0.10.1 for the correction", "known_error": "Only two deep acceptors' levels were checked, which were 0.06 and 0.13 eV deeper than measured."}, "notes": ["Charges from +1 to −1 were calculated, in a supercell of 64 atoms whose images lie 9.8 Å apart. There, at one mean-value k-point, away from Γ, VASP relaxed seven defect structures with PBEsol, and then, with r²SCAN, the best at each charge that the defect held. A relaxation stops, often at its first step in the second functional, once it is predicted to gain under 4 meV more in the first or 8 meV in the second, and that gain is counted. One that runs out of steps may have up to 50 meV left. The size correction (after Kumagai and Oba) uses a static permittivity of 49.", "This method can miss carriers that trap themselves on low-spin Co in its oxides, so it may miss one on Fe here, and a shallow level may in truth be deep.", "Only the nearest neighbours are listed, so longer bonds may be left out.", "HSE06 may make the gap of a non-magnetic compound of Fe far too wide, as it does pyrite's by over 1 eV, so levels may lie nearer one edge or both than is given.", "The remaining notes are on the crystal's structure and ground state.", "In an intermetallic compound, boride, carbide or silicide of a transition metal, the gap in r²SCAN can be too wide as well as too narrow."], "caution": "Some of these results are doubtful; see the notes after them.", "values": {"host_band_gap_eV": 1.93, "stable_charges": null, "transition_levels": [{"charges": "0/-1", "above_valence_band_eV": null, "below_conduction_band_eV": null}]}, "structure": {"cell": {"a": 5.644}, "sites": [["Fe", "8c", 0.25, 0.25, 0.25], ["Ti", "4a", 0, 0, 0], ["Si", "4b", 0.5, 0.5, 0.5]], "relaxed_in": "r²SCAN", "starting_structure": "a calculated one from the Materials Cloud three-dimensional crystals database, as copied in the data set Massive Atomic Diversity"}, "ground_state": {"method": "r²SCAN", "program": "our DFT code", "energy_above_hull_meV_per_atom": 0, "magnetic_order": "none"}, "notes_on_the_results": {"notes": ["VASP then ran HSE06 on two of the defect's structures and on the perfect cell, with the atoms held. Those are the states that were stable in r²SCAN or might become so, and the hybrid hasn't tested any other charge. The valence-band top is the perfect cell's highest level, moved by r²SCAN's step from its k-point to the true top, and the gap of 1.9 eV is HSE06's by our DFT code.", "In a hybrid, at least one of this crystal's defects came out stable throughout the gap with its spin spread over many atoms. So the host's own atoms probably take moments in any cell that has spin, which then lies far too low beside those that were run without it. No charge or level here is settled.", "As the Fermi level rises through the gap, the defect's charge seems to go from 0 to −1. (0/−1) came out shallow: no deeper state of its hole was found, and a hydrogen-like model with a calculated band mass of 0.6 free-electron masses binds it by under 0.01 eV. No positive state was found to be stable in the gap.", "Counting from the valence-band top, the study from r²SCAN's energies, in the same gap, has (0/−1) shallow, under 0.01 eV from the valence-band top by a hydrogen-like model.", "At a charge of −1, it has 8 Fe at 2.48 Å and 6 Ti at 2.82 Å, where Si had 8 Fe at 2.44 Å and 6 Ti at 2.82 Å.", "In HSE06 some of the charge is in a band at a charge of 0, so that state is left out.", "These further numbers aren't settled. A state at a charge of 0 isn't counted, since some of the charge is in a band. If it is counted, then by HSE06's own states, at 0 and −1, (0/−1) lies 0.09 eV inside the valence band. The energy of so spread a hole depends on the cell. At its one k-point, the perfect crystal's highest filled level lies 0.36 eV below the valence-band top, and the hole gains up to 0.18 eV by exchange with itself."]}, "run_times": {"this_property": ["Our DFT code, r²SCAN single point (4 atoms, 6×6×6 k-mesh): 4 s on 4 vCPUs (AMD EPYC).", "Our DFT code, HSE06 single point with band energies (4 atoms, 7×7×7 k-mesh, bands at 1 k-point): 14 s on 16 vCPUs (AMD EPYC).", "Our DFT code, r²SCAN single point with band energies (4 atoms, 432 k-points, bands at 4 k-points): 4 s on 4 vCPUs (AMD EPYC).", "Our DFT code, r²SCAN DFPT Γ-point phonons, permittivity and Born charges with their ground state (4 atoms, 8×8×8 k-mesh, further k-points of its own for the field's response): 17 s on 4 vCPUs (AMD EPYC).", "pydefect, finite-size charge corrections, 7 runs: 2 s each on 4 vCPUs (AMD EPYC), summing to 14 s.", "Its runs, timed or not, include those on the perfect crystal, and the semilocal search for the defect's structures."]}}